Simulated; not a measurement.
{"material": "TiCu on GaN(000-1)", "family": "contacts to nitride semiconductors", "design": {"semiconductor": "GaN", "face": "(000-1)", "contact": "TiCu"}, "name": "TiCu on GaN(000-1)", "semiconductor": "GaN", "semiconductor_face": "(000-1)", "contact": "TiCu", "contact_structure": "relaxed from COD 1524654", "contact_space_group": "P4/nmm", "spin": "none, so any magnetic order is left out", "terminating_element": null, "segregated_element": null, "method": "Periodic cells of alternating semiconductor and contact, each with two interfaces and its own orientation of the contact, which takes the strain. The learned potential PET-MAD chose each cell's endings and arrangement. Our DFT code then relaxed all but the semiconductor's middle in r²SCAN (PAW, 480 eV). A barrier joins r²SCAN's Fermi level to the bulk's HSE06 band edges through the electrostatic potential in that middle, with spin–orbit coupling in the valence edge. It is the named face's, and the interface energy is the mean of that face's and the opposite one's. The interface energy is against the bulk semiconductor and the strained contact, whose strain energy is the learned potential's, at the chemical potentials given, which are in the middle of any range that is left free, and against the pure element for any added atoms. That with no reservoir has each cell at the potentials that favour it least, of those that the two crystals allow. A relaxation has settled once its forces are under 0.12 eV/Å and the next step promises under 0.03 eV, or once they are under 0.35 eV/Å and two steps have gained under 0.03 eV.", "check_against_measurements": {"summary": "This method failed its comparison with measurements on such contacts. Against published electron barriers of 13 contacts on GaN and AlN, it was 1.16 eV off (root mean square), though studies of n-type and p-type layers differ by more than that among themselves. Within one study, the difference between two contacts was 1.00 eV off, which is worse than the 0.42 eV of predicting none. AlGaN₂, BN, most compounds and interface energies are unchecked. That comparison came before the search was made to favour stoichiometric faces, and a rerun of most of its cases was still worse than predicting none. The calculated gaps of GaN and AlN are 3.15 and 5.61 eV, against a measured 3.43 (Liu et al., MRS Proceedings) and 6.02 (Physical Review B 82, 075208, 2010). So these values are this method's, and aren't known to be a real contact's.", "properties": {}}, "notes": ["on this polar face the barrier is rough, as the potential's slope in the semiconductor's middle is followed in a straight line to the face", "every interface is clean and at 0 K; the search lets the outer 3 to 4 Å of each crystal mix, which for a reactive metal can take up most or all of the contact, as that may be only 11 Å thick", "the search is short and can miss the lowest arrangement, and the barriers have no image lowering or band bending", "the k-mesh is shifted to leave out the zone's centre, so states at a band's very edge aren't sampled; a negative barrier means that the Fermi level lies in the band, and its size is rough", "VASP supplied the band edges' small steps from the k-mesh to the true extrema, and the spin–orbit shift", "in choosing the cells, any more or less N than a stoichiometric face has was priced at whichever end of the semiconductor's range of chemical potentials favours it least", "the search could add or remove outer atoms, so the element that meets the contact needn't be the one that usually ends this face"], "caution": "Some of these results are doubtful; see the notes after them.", "electron_barrier_eV": -0.15, "hole_barrier_eV": 3.3, "hse06_band_gap_eV": 3.15, "interface_energy_J_per_m2": -0.51, "interface_energy_with_no_reservoir_J_per_m2": 0.41, "values_are": "means over the cells", "cells_without_a_result": 0, "barrier_standard_error_eV": 0.27, "barrier_standard_error_is": "from the 0.27 eV by which such a contact's cells usually scatter", "chemical_potentials_against_the_elements_eV": {"Ga": -0.65, "N": -0.65, "Ti": -0.15, "Cu": -0.15}, "cells": [{"contact_face": "(100)", "contact_strains_percent": [2.8, -5.9], "area_angstrom2": 35.2, "formula": "Cu16Ga31N36Ti21", "electron_barrier_eV": -0.15, "hole_barrier_eV": 3.3, "interface_energy_J_per_m2": -0.51, "rough_electron_barrier_at_the_opposite_face_eV": 1.95, "depth_of_the_deepest_atom_whose_bonding_differs_from_the_bulks_angstrom": 5.2, "k_mesh": [6, 6, 1], "largest_force_eV_per_angstrom": 0.066, "relaxation_settled": true, "thickest_mixed_layer_angstrom": 2.8, "contact_atoms": 37, "contact_atoms_over_3.6_angstrom_from_the_semiconductors": 16, "structure_from_the_learned_potential": {"lattice_angstrom": [[6.377, 0.0, 0.0], [3.188, 5.523, 0.0], [-0.987, 2.91, 36.551]], "species": ["Ti", "Ti", "Cu", "Cu", "Ti", "Ti", "Cu", "Cu", "Cu", "Cu", "Ti", "Ti", "N", "N", "N", "N", "Ti", "Ti", "Ga", "Ga", "N", "N", "N", "N", "Ga", "Ga", "Ga", "Ga", "Ga", "Ga", "N", "N", "N", "N", "Ga", "Ga", "Ga", "Ga", "N", "N", "N", "N", "Ga", "Ga", "Ga", "Ga", "N", "N", "N", "N", "Ga", "Ga", "Ga", "Ga", "N", "N", "N", "N", "Ga", "Ga", "Ga", "Ga", "N", "N", "N", "N", "Ga", "Ga", "Ga", "Ga", "N", "N", "N", "N", "Ga", "Ga", "Ti", "Ga", "N", "N", "N", "Ti", "Ti", "Ti", "Ti", "N", "Cu", "Cu", "Cu", "Ti", "Cu", "Ti", "Ti", "Ti", "Cu", "Cu", "Ti", "Ti", "Cu", "Cu", "Ti", "Ti", "Cu", "Cu"], "cartesian_positions_angstrom": [[4.321, 1.988, -15.333], [7.477, 2.003, -15.395], [4.282, -0.895, -15.196], [1.139, -0.901, -15.158], [2.704, 0.515, -13.522], [5.921, 0.512, -13.541], [2.683, 3.057, -13.803], [5.93, 3.05, -13.745], [1.105, -1.26, -12.708], [4.325, -1.216, -12.705], [7.518, 2.304, -11.313], [4.332, 2.298, -11.288], [1.112, 0.407, -11.771], [4.291, 0.412, -11.74], [2.74, 2.87, -10.317], [5.941, 2.86, -10.315], [5.877, -0.567, -10.708], [2.679, -0.574, -10.717], [5.89, 3.267, -8.38], [2.699, 3.267, -8.38], [5.609, 5.247, -8.84], [2.424, 5.25, -8.832], [1.133, 2.538, -7.567], [4.322, 2.538, -7.571], [0.856, 0.462, -7.804], [4.041, 0.463, -7.805], [0.098, -0.012, -5.514], [1.49, 2.727, -5.557], [3.285, -0.012, -5.514], [4.679, 2.727, -5.558], [4.872, 0.927, -4.838], [6.295, 3.659, -4.909], [1.683, 0.928, -4.837], [3.107, 3.659, -4.91], [4.783, 0.92, -2.917], [6.377, 3.682, -2.917], [1.594, 0.92, -2.917], [3.188, 3.682, -2.917], [0.0, 0.0, -2.277], [1.594, 2.761, -2.277], [3.188, 0.0, -2.277], [4.783, 2.761, -2.277], [0.0, 0.0, -0.32], [1.594, 2.761, -0.32], [3.188, 0.0, -0.32], [4.783, 2.761, -0.32], [4.783, 0.92, 0.32], [6.377, 3.682, 0.32], [1.594, 0.92, 0.32], [3.188, 3.682, 0.32], [4.783, 0.92, 2.277], [6.377, 3.682, 2.277], [1.594, 0.92, 2.277], [3.188, 3.682, 2.277], [0.0, 0.0, 2.917], [1.594, 2.761, 2.917], [3.188, 0.0, 2.917], [4.783, 2.761, 2.917], [0.007, -0.001, 4.853], [1.597, 2.766, 4.851], [3.188, 0.006, 4.851], [4.777, 2.765, 4.858], [4.79, 0.917, 5.509], [6.376, 3.686, 5.498], [1.594, 0.927, 5.524], [3.182, 3.686, 5.536], [6.374, 3.686, 7.415], [4.795, 0.912, 7.426], [1.604, 0.951, 7.454], [3.17, 3.672, 7.475], [4.78, 2.752, 8.074], [3.194, 0.022, 8.072], [7.959, 2.772, 8.152], [3.205, 5.525, 8.141], [6.414, 5.264, 9.974], [3.307, 5.552, 10.043], [4.843, 2.637, 10.044], [7.474, 2.886, 10.076], [4.839, 0.835, 10.936], [3.445, 3.715, 10.944], [1.731, 0.584, 11.022], [3.084, 1.82, 11.908], [8.148, 4.558, 12.086], [6.513, 1.922, 12.435], [4.708, 4.502, 12.406], [6.471, 3.867, 12.871], [1.995, 0.956, 14.137], [4.469, 1.479, 14.181], [2.703, 3.122, 14.116], [6.68, 4.586, 14.69], [6.545, 2.06, 15.373], [3.174, 5.242, 14.875], [4.7, 3.285, 16.414], [8.266, 3.24, 16.629], [4.685, 0.677, 16.54], [1.925, 0.639, 16.541], [6.499, 4.83, 18.127], [3.319, 4.944, 18.098], [3.367, 1.916, 18.234], [6.422, 1.985, 17.969], [4.921, 3.247, 19.716], [8.079, 3.254, 19.705], [4.976, 0.716, 19.73], [1.659, 0.734, 19.659]]}, "structure_relaxed_in_r2scan": {"lattice_angstrom": [[6.377, 0.0, 0.0], [3.188, 5.523, 0.0], [-1.035, 2.897, 36.529]], "species": ["Ti", "Ti", "Cu", "Cu", "Ti", "Ti", "Cu", "Cu", "Cu", "Cu", "Ti", "Ti", "N", "N", "N", "N", "Ti", "Ti", "Ga", "Ga", "N", "N", "N", "N", "Ga", "Ga", "Ga", "Ga", "Ga", "Ga", "N", "N", "N", "N", "Ga", "Ga", "Ga", "Ga", "N", "N", "N", "N", "Ga", "Ga", "Ga", "Ga", "N", "N", "N", "N", "Ga", "Ga", "Ga", "Ga", "N", "N", "N", "N", "Ga", "Ga", "Ga", "Ga", "N", "N", "N", "N", "Ga", "Ga", "Ga", "Ga", "N", "N", "N", "N", "Ga", "Ga", "Ti", "Ga", "N", "N", "N", "Ti", "Ti", "Ti", "Ti", "N", "Cu", "Cu", "Cu", "Ti", "Cu", "Ti", "Ti", "Ti", "Cu", "Cu", "Ti", "Ti", "Cu", "Cu", "Ti", "Ti", "Cu", "Cu"], "cartesian_positions_angstrom": [[4.34, 1.966, -15.366], [7.487, 1.999, -15.406], [4.298, -0.874, -15.197], [1.172, -0.891, -15.178], [2.703, 0.552, -13.482], [5.911, 0.561, -13.503], [2.719, 3.104, -13.891], [5.934, 3.111, -13.822], [1.1, -1.293, -12.657], [4.352, -1.275, -12.654], [7.56, 2.306, -11.236], [4.375, 2.303, -11.229], [1.131, 0.456, -11.865], [4.309, 0.462, -11.861], [2.787, 2.859, -10.281], [5.978, 2.855, -10.283], [5.909, -0.595, -10.71], [2.721, -0.601, -10.725], [5.905, 3.291, -8.359], [2.716, 3.289, -8.357], [5.608, 5.285, -8.856], [2.418, 5.286, -8.844], [1.147, 2.537, -7.555], [4.336, 2.538, -7.556], [0.864, 0.483, -7.812], [4.047, 0.484, -7.813], [0.083, -0.013, -5.527], [1.485, 2.723, -5.549], [3.27, -0.012, -5.527], [4.674, 2.722, -5.55], [4.86, 0.924, -4.83], [6.292, 3.659, -4.899], [1.671, 0.925, -4.828], [3.105, 3.659, -4.899], [4.783, 0.92, -2.917], [6.377, 3.682, -2.917], [1.594, 0.92, -2.917], [3.188, 3.682, -2.917], [0.0, 0.0, -2.277], [1.594, 2.761, -2.277], [3.188, 0.0, -2.277], [4.783, 2.761, -2.277], [0.0, 0.0, -0.32], [1.594, 2.761, -0.32], [3.188, 0.0, -0.32], [4.783, 2.761, -0.32], [4.783, 0.92, 0.32], [6.377, 3.682, 0.32], [1.594, 0.92, 0.32], [3.188, 3.682, 0.32], [4.783, 0.92, 2.277], [6.377, 3.682, 2.277], [1.594, 0.92, 2.277], [3.188, 3.682, 2.277], [0.0, 0.0, 2.917], [1.594, 2.761, 2.917], [3.188, 0.0, 2.917], [4.783, 2.761, 2.917], [0.012, -0.002, 4.86], [1.604, 2.766, 4.858], [3.192, 0.008, 4.859], [4.781, 2.765, 4.866], [4.797, 0.917, 5.505], [6.384, 3.686, 5.49], [1.598, 0.928, 5.524], [3.188, 3.688, 5.539], [6.385, 3.687, 7.418], [4.803, 0.91, 7.438], [1.605, 0.951, 7.472], [3.178, 3.678, 7.501], [4.795, 2.755, 8.058], [3.197, 0.017, 8.066], [7.96, 2.774, 8.157], [3.213, 5.528, 8.156], [6.442, 5.242, 9.989], [3.312, 5.613, 10.09], [4.825, 2.596, 10.036], [7.455, 2.866, 10.105], [4.769, 0.812, 10.899], [3.454, 3.708, 10.898], [1.783, 0.557, 11.045], [3.091, 1.845, 11.9], [8.15, 4.553, 12.089], [6.53, 1.961, 12.458], [4.718, 4.487, 12.376], [6.481, 3.874, 12.879], [1.987, 0.969, 14.134], [4.45, 1.512, 14.162], [2.682, 3.132, 14.084], [6.648, 4.591, 14.681], [6.526, 2.055, 15.362], [3.167, 5.242, 14.856], [4.65, 3.275, 16.371], [8.262, 3.251, 16.586], [4.69, 0.672, 16.537], [1.868, 0.63, 16.555], [6.489, 4.796, 18.09], [3.288, 4.928, 18.095], [3.349, 1.9, 18.214], [6.411, 1.972, 17.967], [4.901, 3.243, 19.68], [8.06, 3.248, 19.666], [4.923, 0.7, 19.712], [1.664, 0.715, 19.632]]}}], "notes_on_the_results": {"notes": ["in cell 1 the two interfaces together hold much more N than the semiconductor's formula gives, as the search could add and remove atoms; a real contact with less N to draw on could have another barrier", "at electron barriers under 0.29 eV the Fermi level is inside r²SCAN's own conduction band, whose electrons may hold the barrier up", "in its cell the two crystals have mixed, so the interface isn't abrupt: the barrier there is that of the mixed layer found, and not of the contact's own crystal and face, and the interface energy includes the heat of that reaction, as far as this thin cell and short search let it go", "the search could add or remove atoms at the chemical potentials given, as if from a reservoir, and the interface energy includes what that gained; had the two crystals been their only source, with pure elements left over, the same cells would give 0.41 J/m², or less if those elements reacted in turn"]}, "run_times": ["structure search with the learned potential PET-MAD (104 atoms): 514 s on 16 vCPUs (AMD EPYC).", "r²SCAN relaxation in our DFT code (104 atoms): 74 s on 16 vCPUs (AMD EPYC).", "r²SCAN single point in our DFT code (104 atoms): 964 s on 16 vCPUs (Intel Xeon)."]}